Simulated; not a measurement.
{"material": "amorphous SiO₂/largely crystalline HfO₂ with an oxide layer of Mo", "family": "dipole layers between amorphous silica and largely crystalline hafnia", "design": {"dopant": "Mo", "codopant": null, "share": 50}, "added_cations_1e14_per_cm2": {"Mo": 7.26}, "method": "Learned potentials made this structure. NEP89 quenched the two films, and PET-MAD relaxed them, and then, with every mass set to 25 u, melted the middle of the stack at 5000 K, held it at 3200 K for 4.5 ps, cooled it to 1400 K in 9 ps and then to 100 K, and relaxed it. r²SCAN at 500 eV (PAW, Γ point, dipole correction) then relaxed it for up to 12 steps, towards 0.12 eV/Å. Atoms tagged 0 stayed where the potentials put them, and those tagged 2 moved as one body. The undoped stacks' and crystalline oxides' values were calculated beforehand in the DFT code, with the same PAW files. A threshold shift is the vacuum step of a blank, which is the same stack with a layer of HfO₂, less this stack's.", "check_against_measurements": "This method missed its check: for six elements, differences between mean shifts were 0.32 V off, where 0.25 was allowed and predicting no change gives 0.44. That supports a large change's direction, and not its size. The other quantities are unchecked. No measured shift was compared for Mo.", "limits": "There is no silicon channel, gate metal or fixed charge, and the layer was put at the interface by hand. The potentials have no explicit long-range electrostatics. PET-MAD's energies favour large dipoles more than r²SCAN's do, so it probably exaggerates differences between layers. The slab's free faces can set its gap. The melt's height is fixed by an assumed volume for each oxide, which the added thickness mostly repeats.", "note": "This is one small glass. Its step scatters from glass to glass by 0.6 to 1.2 V, depending on the layer, so only the mean of many is a prediction. A state's shares are as the DFT code divides it among the atoms, and another division would give other shares.", "zero_of_the_shifts": "The blank only adds HfO₂ to HfO₂, which should shift nothing, yet its vacuum step lies 0.26 ± 0.05 V from that of the stack with no layer, for an unknown cause. So the zero of these shifts is unsure by about that much, and those from the blank were mostly more negative than the measured ones. This layer's mean shift is negative from the blank and positive from the stack with no layer, so the calculation doesn't show which way it moves a threshold.", "threshold_shift_of_all_cells_V": {"mean": -0.252, "standard_error": 0.083, "cells": 124, "mean_from_the_stack_with_no_layer": 0.008}, "r2SCAN": {"vacuum_step_hafnia_less_silica_eV": -0.876, "slab_gap_eV": 1.673, "highest_filled_state_shares": {"Si": 0.0, "O": 0.95, "Hf": 0.04, "Mo": 0.01}, "lowest_empty_state_shares": {"Si": 0.02, "O": 0.38, "Hf": 0.0, "Mo": 0.6}, "threshold_shift_V": -0.632, "largest_force_left_eV_per_angstrom": 0.088, "dopants": {"Mo": {"effective_coordination_number": 4.27, "oxygen_bond_angstrom": 1.811, "share_of_its_oxygens_on_Si": 0.31, "share_of_its_oxygens_on_Hf": 0.5}}, "Si_O_Si_bridges": 41, "oxygens_on_one_Si": 14, "O_O_bonds": 0}, "structure_from_the_learned_potentials": {"cell_angstrom": [10.5, 10.5, 31.0], "elements": "Si O O O O O O Si O Si O O Si O Si Si O O O O O O O Si O Si Si Si O Si O O Si O Si O O O Si Si O O O O O O Si Si O O O O O O Si Si O O O O O Si Si O O O O Si O Si O Si O Hf Hf O Hf Hf Hf O O Hf Hf O O Hf Hf O Hf O O O O O O O Hf O Hf Hf O O O Hf O O O O O O Hf O O Hf O O O Hf O O O Hf O O O Hf O Hf O O O O O O O Hf Hf O Hf Hf O O O O O O O Mo Mo O Mo O O O O O O O O O O Mo Mo O O O O O O O Mo Mo O O O Mo", "tags": "00010101010100010110011010101001110000010110100111100011001011001011111012222121222122121121212221111221221122111111122222211221112121211221211111111111111111111111111111111111", "positions_angstrom": [[4.192, 7.309, 6.355], [10.113, 2.678, 7.031], [5.676, 0.878, 5.233], [4.163, 4.589, 12.134], [7.445, 2.252, 6.738], [4.611, 7.164, 12.335], [2.158, 2.069, 6.509], [5.572, 8.382, 11.857], [2.629, 6.923, 6.127], [3.82, 8.699, 16.501], [1.363, 6.406, 8.456], [2.552, 6.246, 10.85], [7.486, 5.762, 8.689], [6.693, 7.176, 8.576], [5.198, 10.013, 6.052], [8.705, 0.267, 9.827], [8.448, 8.192, 6.488], [7.695, 5.174, 10.193], [9.693, 8.874, 12.58], [10.499, 6.681, 6.088], [5.989, 3.708, 5.365], [6.095, 3.211, 10.864], [1.636, 7.872, 13.117], [3.377, 1.341, 7.305], [1.413, 10.205, 12.138], [1.363, 6.176, 6.828], [0.494, 0.883, 11.521], [5.959, 2.256, 6.115], [9.688, 9.499, 20.124], [1.162, 3.162, 7.191], [6.44, 9.789, 7.073], [9.071, 6.488, 12.913], [1.213, 6.636, 10.05], [9.881, 1.384, 12.569], [8.837, 1.728, 7.336], [5.156, 6.067, 5.995], [8.263, 9.516, 8.891], [6.666, 4.734, 7.735], [5.213, 7.354, 9.193], [10.142, 5.454, 12.274], [4.788, 8.552, 5.449], [5.05, 9.714, 12.635], [4.906, 5.986, 9.998], [4.737, 2.256, 7.215], [10.266, 0.182, 10.251], [1.644, 3.34, 8.747], [6.424, 5.077, 6.141], [8.278, 1.09, 12.636], [9.336, 4.06, 12.111], [3.724, 3.04, 10.115], [5.135, 8.947, 15.602], [8.926, 6.031, 8.006], [8.643, 1.626, 8.943], [3.774, 10.405, 6.721], [4.586, 3.21, 11.424], [8.428, 7.962, 13.137], [4.245, 7.67, 7.952], [7.83, 5.786, 5.64], [5.259, 8.572, 10.271], [1.404, 4.589, 6.504], [0.876, 8.151, 10.555], [0.735, 8.743, 12.062], [8.938, 6.659, 6.495], [8.978, 0.225, 6.723], [0.786, 7.431, 18.286], [2.813, 1.052, 8.802], [0.056, 5.745, 10.736], [2.373, 2.312, 9.719], [1.49, 2.041, 11.032], [4.031, 5.994, 11.376], [7.135, 8.133, 12.14], [8.029, 9.513, 7.281], [4.483, 1.557, 21.922], [9.587, 1.459, 25.34], [4.339, 9.292, 24.239], [0.84, 7.853, 25.764], [6.088, 1.457, 25.341], [0.637, 2.902, 20.22], [9.587, 6.708, 25.339], [0.756, 1.568, 21.828], [2.589, 8.176, 23.947], [7.837, 9.295, 24.243], [2.588, 6.705, 25.336], [1.36, 1.429, 18.448], [0.835, 5.413, 25.706], [0.838, 4.042, 24.238], [9.575, 5.671, 21.629], [7.833, 5.415, 25.713], [2.596, 0.562, 21.716], [0.876, 6.785, 21.925], [7.839, 2.607, 25.767], [3.257, 5.719, 14.392], [6.088, 2.928, 23.951], [9.499, 1.789, 20.053], [7.839, 7.856, 25.767], [4.337, 7.854, 25.765], [7.836, 4.045, 24.241], [7.5, 2.504, 12.797], [6.15, 0.324, 21.512], [7.826, 3.059, 20.49], [7.698, 6.856, 21.508], [2.588, 2.925, 23.946], [4.336, 2.604, 25.765], [4.211, 8.513, 20.351], [7.833, 0.166, 25.715], [9.576, 0.206, 23.756], [6.162, 8.82, 20.786], [4.105, 9.55, 22.094], [0.84, 2.604, 25.764], [2.584, 0.201, 23.754], [2.665, 5.739, 21.636], [5.389, 6.744, 19.726], [3.52, 4.792, 19.658], [4.541, 2.972, 20.426], [4.426, 10.462, 19.617], [7.541, 10.409, 19.696], [0.845, 9.529, 22.136], [0.838, 9.292, 24.239], [9.587, 8.18, 23.951], [6.083, 0.205, 23.755], [0.835, 0.163, 25.708], [4.338, 4.043, 24.238], [2.585, 5.451, 23.754], [5.974, 0.467, 17.302], [7.597, 8.016, 18.678], [6.088, 6.705, 25.34], [6.082, 5.454, 23.753], [6.007, 5.74, 21.664], [4.279, 4.283, 22.074], [2.61, 7.199, 20.127], [4.338, 0.162, 25.711], [9.614, 7.137, 20.218], [6.089, 8.178, 23.952], [9.478, 4.283, 20.211], [9.576, 5.455, 23.754], [7.011, 9.846, 15.443], [9.53, 0.434, 21.634], [9.588, 2.929, 23.951], [2.588, 1.456, 25.338], [0.837, 8.27, 20.504], [4.338, 5.412, 25.71], [8.0, 9.554, 22.12], [7.836, 4.376, 22.153], [1.006, 4.274, 21.809], [4.246, 2.032, 12.491], [7.837, 0.432, 11.187], [6.74, 5.118, 12.844], [8.052, 8.392, 20.254], [7.491, 4.1, 11.772], [2.636, 2.179, 20.366], [1.869, 6.616, 14.46], [8.416, 10.491, 16.831], [0.784, 4.493, 18.496], [6.167, 4.323, 20.228], [7.8, 1.605, 21.94], [7.834, 0.188, 13.86], [0.568, 5.997, 15.788], [5.502, 5.083, 17.505], [7.934, 8.236, 14.648], [2.608, 7.937, 15.642], [6.16, 1.839, 20.034], [4.418, 0.617, 13.644], [7.448, 0.835, 18.124], [4.165, 7.836, 17.871], [3.987, 2.195, 18.264], [7.788, 2.556, 18.204], [3.148, 10.09, 17.109], [0.9, 5.411, 13.289], [5.593, 1.021, 14.84], [2.858, 5.713, 17.242], [4.418, 5.919, 18.45], [1.124, 5.908, 17.537], [2.187, 9.856, 20.008], [4.336, 6.876, 21.953], [2.956, 0.347, 14.415], [3.003, 0.779, 18.524]]}, "structure_after_r2SCAN": {"cell_angstrom": [10.5, 10.5, 31.0], "elements": "Si O O O O O O Si O Si O O Si O Si Si O O O O O O O Si O Si Si Si O Si O O Si O Si O O O Si Si O O O O O O Si Si O O O O O O Si Si O O O O O Si Si O O O O Si O Si O Si O Hf Hf O Hf Hf Hf O O Hf Hf O O Hf Hf O Hf O O O O O O O Hf O Hf Hf O O O Hf O O O O O O Hf O O Hf O O O Hf O O O Hf O O O Hf O Hf O O O O O O O Hf Hf O Hf Hf O O O O O O O Mo Mo O Mo O O O O O O O O O O Mo Mo O O O O O O O Mo Mo O O O Mo", "tags": "00010101010100010110011010101001110000010110100111100011001011001011111012222121222122121121212221111221221122111111122222211221112121211221211111111111111111111111111111111111", "positions_angstrom": [[4.192, 7.309, 6.355], [10.113, 2.678, 7.031], [5.676, 0.878, 5.233], [4.288, 4.502, 12.101], [7.445, 2.252, 6.738], [4.618, 7.072, 12.304], [2.158, 2.069, 6.509], [5.596, 8.293, 11.869], [2.629, 6.923, 6.127], [4.124, 8.163, 16.487], [1.363, 6.406, 8.456], [2.566, 6.035, 10.845], [7.486, 5.762, 8.689], [6.693, 7.176, 8.576], [5.198, 10.013, 6.052], [8.725, 0.257, 9.826], [8.448, 8.192, 6.488], [7.673, 5.126, 10.175], [9.738, 8.727, 12.521], [10.499, 6.681, 6.088], [5.989, 3.708, 5.365], [6.139, 3.052, 10.855], [1.654, 7.744, 13.225], [3.377, 1.341, 7.305], [1.44, 10.116, 12.168], [1.363, 6.176, 6.828], [0.518, 0.784, 11.536], [5.959, 2.256, 6.115], [10.212, 8.862, 20.131], [1.162, 3.162, 7.191], [6.44, 9.789, 7.073], [9.09, 6.325, 12.839], [1.265, 6.562, 10.056], [9.913, 1.258, 12.604], [8.837, 1.728, 7.336], [5.156, 6.067, 5.995], [8.263, 9.516, 8.891], [6.666, 4.734, 7.735], [5.213, 7.354, 9.193], [10.164, 5.317, 12.189], [4.788, 8.552, 5.449], [5.09, 9.604, 12.685], [4.91, 5.96, 9.948], [4.737, 2.256, 7.215], [10.286, 0.134, 10.239], [1.644, 3.34, 8.747], [6.424, 5.077, 6.141], [8.303, 0.998, 12.66], [9.39, 3.916, 11.964], [3.722, 2.967, 10.166], [5.371, 8.534, 15.544], [8.926, 6.031, 8.006], [8.643, 1.626, 8.943], [3.774, 10.405, 6.721], [4.641, 3.088, 11.445], [8.488, 7.808, 13.076], [4.245, 7.67, 7.952], [7.83, 5.786, 5.64], [5.265, 8.546, 10.293], [1.404, 4.589, 6.504], [1.041, 8.07, 10.616], [0.817, 8.624, 12.131], [8.938, 6.659, 6.495], [8.978, 0.225, 6.723], [1.322, 6.739, 18.343], [2.813, 1.052, 8.802], [0.054, 5.702, 10.67], [2.356, 2.294, 9.73], [1.482, 1.971, 11.036], [4.072, 5.889, 11.339], [7.159, 8.017, 12.13], [8.029, 9.513, 7.281], [5.04, 0.93, 21.906], [10.132, 0.821, 25.339], [4.884, 8.654, 24.238], [1.385, 7.216, 25.762], [6.632, 0.819, 25.339], [1.155, 2.253, 20.188], [10.132, 6.07, 25.338], [1.276, 0.954, 21.827], [3.134, 7.538, 23.945], [8.381, 8.657, 24.241], [3.133, 6.067, 25.335], [1.844, 0.915, 18.509], [1.379, 4.775, 25.704], [1.383, 3.404, 24.236], [10.13, 5.028, 21.632], [8.378, 4.777, 25.711], [3.122, -0.054, 21.731], [1.424, 6.169, 21.938], [8.384, 1.97, 25.765], [3.328, 5.416, 14.209], [6.633, 2.29, 23.95], [10.014, 1.145, 20.054], [8.384, 7.219, 25.766], [4.882, 7.216, 25.764], [8.381, 3.407, 24.239], [7.563, 2.427, 12.818], [6.687, -0.307, 21.515], [8.36, 2.435, 20.502], [8.217, 6.233, 21.482], [3.133, 2.287, 23.944], [4.88, 1.966, 25.764], [4.748, 7.893, 20.357], [8.378, -0.472, 25.714], [10.121, -0.432, 23.754], [6.701, 8.192, 20.745], [4.649, 8.927, 22.087], [1.385, 1.966, 25.763], [3.128, -0.437, 23.753], [3.198, 5.11, 21.638], [5.872, 6.124, 19.647], [3.991, 4.18, 19.651], [5.075, 2.344, 20.406], [4.922, 9.846, 19.601], [8.071, 9.761, 19.628], [1.381, 8.908, 22.138], [1.383, 8.654, 24.237], [10.131, 7.542, 23.95], [6.628, -0.433, 23.754], [1.379, -0.475, 25.706], [4.882, 3.405, 24.236], [3.129, 4.813, 23.752], [6.372, -0.029, 17.302], [8.176, 7.357, 18.67], [6.633, 6.068, 25.338], [6.627, 4.816, 23.752], [6.542, 5.106, 21.669], [4.81, 3.66, 22.064], [3.154, 6.603, 20.136], [4.883, -0.475, 25.709], [10.149, 6.502, 20.234], [6.634, 7.541, 23.95], [10.013, 3.647, 20.214], [10.12, 4.817, 23.753], [7.143, 9.598, 15.441], [10.07, -0.195, 21.642], [10.132, 2.292, 23.95], [3.133, 0.818, 25.336], [1.369, 7.635, 20.511], [4.882, 4.774, 25.708], [8.526, 8.924, 22.101], [8.383, 3.754, 22.149], [1.544, 3.669, 21.788], [4.341, 1.952, 12.567], [7.866, 0.386, 11.19], [6.803, 5.004, 12.824], [8.588, 7.757, 20.247], [7.524, 3.991, 11.728], [3.168, 1.558, 20.415], [1.962, 6.321, 14.423], [8.752, 10.026, 16.736], [1.217, 3.842, 18.42], [6.695, 3.689, 20.236], [8.325, 0.972, 21.943], [7.844, 0.062, 13.857], [0.855, 5.5, 15.776], [5.884, 4.464, 17.471], [8.076, 8.038, 14.605], [2.837, 7.495, 15.664], [6.704, 1.194, 20.008], [4.463, 0.5, 13.702], [7.894, 0.286, 18.132], [4.555, 7.222, 17.768], [4.489, 1.613, 18.325], [8.307, 1.986, 18.232], [3.516, 9.547, 17.149], [0.922, 5.248, 13.199], [5.601, 0.772, 14.958], [3.272, 5.06, 17.167], [4.828, 5.333, 18.418], [1.55, 5.263, 17.477], [2.676, 9.281, 20.01], [4.891, 6.25, 21.927], [2.989, 0.212, 14.44], [3.481, 0.204, 18.582]]}, "run_times": ["melt and quench of 2 cells with the learned potential PET-MAD, 64 runs (176 atoms): 2,245 to 7,920 s each on 4 vCPUs (AMD EPYC, Intel Xeon).", "r²SCAN relaxation, 128 runs (176 atoms): 134 to 1,519 s each on 16 vCPUs (AMD EPYC, Intel Xeon).", "HSE06 single point, 4 runs (176 atoms): 613 to 1,022 s each on 16 vCPUs (AMD EPYC, Intel Xeon)."]}